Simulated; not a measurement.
{"formula": "InP3", "space_group": "R-3m", "property": "Seebeck coefficient against doping and temperature", "of": {"carriers": "electrons"}, "method": {"name": "Boltzmann equation at a constant relaxation time, on r²SCAN's bands with spin–orbit coupling", "program": "The DFT code and BoltzTraP2 26.3.1", "known_error": "In our tests on six undoped semimetals at 300 K, it had the wrong sign in four, and missed the measured coefficients by 9 to 177 μV/K. In later tests with the DFT code on ScAs and WSi₂, whose bands overlap by over 1 eV, it had the right signs, and missed their small coefficients by up to 7 μV/K. Our only test on a doped crystal whose bands overlap by over 0.1 eV in r²SCAN was Cu₃SbSe₄, which is really a semiconductor, and there it missed measured coefficients by up to 340 μV/K."}, "notes": ["Each mass is that of one parabolic band with as many electrons and the same conductivity or Seebeck coefficient. Those are of the electrons alone, and count the undoped crystal's own among them.", "The values without an axis are for grains of all orientations side by side.", "While one sign of carrier conducts, the coefficient depends on how the relaxation time changes with energy, and not on its length. The second set of values has scattering in proportion to the density of states, which in doped crystals missed measurements by more, nearly always falling short, and sometimes had the wrong sign. Among undoped semimetals it had the measured sign in CoSi, NbP, NbAs, TaAs and ScAs, but on r²SCAN's bands not in Fe₂VAl.", "Doping only moves the Fermi level in the static crystal's bands, which is crude at 10²¹ per cm³. Phonon drag and polarons are left out, and whether the crystal can be so doped or so heated isn't calculated."], "caution": "Some of these results are doubtful; see the notes after them.", "values": {"net_doping_per_cm3": [1e+18, 1e+19, 1e+20, 1e+21], "seebeck_coefficient_microvolt_per_K": {"300 K": [13, 13, 9, -11], "600 K": [23, 22, 18, -21], "900 K": [27, 26, 21, -29]}, "seebeck_coefficient_with_scattering_by_density_of_states_microvolt_per_K": {"300 K": [-37, -37, -36, -2], "600 K": [-62, -62, -63, -5], "900 K": [-77, -77, -76, -12]}, "seebeck_coefficient_by_axis_microvolt_per_K": {"a": {"300 K": [13, 12, 8, -11], "600 K": [23, 22, 17, -19], "900 K": [27, 26, 21, -27]}, "c": {"300 K": [14, 13, 11, -13], "600 K": [23, 23, 20, -24], "900 K": [27, 26, 22, -33]}}, "conductivity_over_relaxation_time_1e18_per_ohm_m_s": {"300 K": [61, 61, 59, 84], "600 K": [64, 64, 62, 84], "900 K": [68, 68, 66, 84]}, "conductivity_over_relaxation_time_by_axis_1e18_per_ohm_m_s": {"a": {"300 K": [60, 60, 59, 86], "600 K": [64, 64, 62, 86], "900 K": [68, 68, 67, 86]}, "c": {"300 K": [62, 62, 60, 80], "600 K": [64, 64, 62, 80], "900 K": [66, 66, 65, 81]}}, "undoped_seebeck_coefficient_microvolt_per_K": {"300 K": 13, "600 K": 23, "900 K": 27}, "undoped_seebeck_coefficient_with_scattering_by_density_of_states_microvolt_per_K": {"300 K": -37, "600 K": -62, "900 K": -77}, "undoped_seebeck_coefficient_by_axis_microvolt_per_K": {"a": {"300 K": 13, "600 K": 23, "900 K": 27}, "c": {"300 K": 14, "600 K": 23, "900 K": 27}}, "undoped_conductivity_over_relaxation_time_1e18_per_ohm_m_s": {"300 K": 61, "600 K": 64, "900 K": 68}, "undoped_conductivity_over_relaxation_time_by_axis_1e18_per_ohm_m_s": {"a": {"300 K": 60, "600 K": 64, "900 K": 68}, "c": {"300 K": 63, "600 K": 64, "900 K": 66}}, "undoped_carriers_of_each_sign_per_cm3": {"300 K": 3.8e+20, "600 K": 4.1e+20, "900 K": 4.5e+20}, "fermi_level_above_the_conduction_band_bottom_eV": {"300 K": [0.72, 0.72, 0.74, 1.13], "600 K": [0.74, 0.74, 0.76, 1.12], "900 K": [0.76, 0.77, 0.78, 1.12]}, "conductivity_mass_in_electron_masses": {"300 K": [0.25, 0.25, 0.26, 0.34], "600 K": [0.26, 0.26, 0.27, 0.34], "900 K": [0.27, 0.27, 0.28, 0.34]}, "seebeck_mass_in_electron_masses": {"300 K": [0.23, 0.23, 0.24, 0.38], "600 K": [0.25, 0.25, 0.25, 0.35], "900 K": [0.26, 0.26, 0.27, 0.35]}, "highest_power_factor_over_relaxation_time_1e10_W_per_m_K2_s": {"300 K": 1.1, "600 K": 3.6, "900 K": 7.0}, "doping_at_that_power_factor_per_cm3": {"300 K": 1e+21, "600 K": 1e+21, "900 K": 1e+21}, "seebeck_coefficient_at_that_power_factor_microvolt_per_K": {"300 K": -11, "600 K": -21, "900 K": -29}, "overlap_of_these_bands_eV": 0.92}, "structure": {"cell": {"a": 7.487, "c": 10.077}, "sites": [["In", "6c", 0, 0, 0.2284], ["P", "18h", 0.1488, 0.8512, 0.553]], "relaxed_in": "r²SCAN", "starting_structure": "a measured one from the Crystallography Open Database"}, "ground_state": {"method": "r²SCAN", "program": "dft", "energy_above_hull_meV_per_atom": 44, "magnetic_order": "none"}, "notes_on_the_results": {"notes": ["The undoped crystal's own electrons and holes change the coefficient by 10 μV/K or more up to 10²⁰ per cm³ at 300 K, up to 10²⁰ at 600 K and up to 10²⁰ at 900 K, and the second set's often at heavier doping and lower temperature too. Those values, of which some even have their sign reversed, hang on the overlap, and on giving electrons and holes the same relaxation time. r²SCAN can close a real gap. HSE06 gives these bands no gap.", "The bands have an overlap of 0.92 eV, against an overlap of 0.70 eV without spin–orbit coupling. A narrow gap or an overlap can change much with the method, and these results with it.", "Within 0.3 eV of their bottom, the conduction bands have minima at a point near k = (0, 0, 0.21) (2 valleys). Here k is in the reciprocal axes of the conventional cell. Valleys with a barrier of under 15 meV between them count as one.", "BoltzTraP2 interpolated the bands from 713 k-points that symmetry leaves distinct, and misses further points in and around the overlap by about 5 meV.", "If the real crystal has a gap, even HSE06 may leave it too narrow or closed, since the structure was relaxed without one, which can move the bonds that set it.", "The undoped values hang on the overlap, and the coefficient above all on the assumption that electrons and holes have the same relaxation time. At 300, 600 and 900 K the two sets disagree even in its sign, so the bands alone don't settle it.", "The highest power factor is sought among the dopings of 10¹⁷ to 10²¹ per cm³ that give the coefficient the carriers' own sign, and leave the Fermi level within 0.5 eV of the overlap. At 300, 600 and 900 K it is still rising at one of those limits. At 300, 600 and 900 K its coefficient is under 100 μV/K in size, so the carriers' own conduction of heat would leave a poor thermoelectric."]}, "run_times": {"this_property": ["r²SCAN+SOC single point with band energies, 4 runs (8 atoms, 400 k-points): from 12 s (bands at 35 k-points) to 28 s (bands at 255 k-points) on 16 vCPUs (AMD EPYC), summing to 89 s.", "BoltzTraP2, band interpolation and Boltzmann transport (8 atoms, 9 bands, 713 irreducible k-points): 19 s on 4 vCPUs (AMD EPYC).", "BoltzTraP2, band interpolation and search for valleys (8 atoms, 9 bands, 713 irreducible k-points): 19 s on 4 vCPUs (AMD EPYC).", "Together these used 26 vCPU-minutes."]}}